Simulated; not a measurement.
{"formula": "UCuAs2", "space_group": "P4/nmm", "property": "Bader charges", "method": {"name": "r²SCAN, with Bader's analysis of the density", "program": "our DFT code", "known_error": "In our tests on over 100 crystals, our DFT code's and VASP's mean charges of an element differed by 0.01 e in the median, and by about 0.3 e at most, in perchlorates, where our DFT code's match a calculation with all the electrons."}, "notes": ["Sites are numbered by element in the order of the structure's list, and are given only where an element's atoms differ by 0.05 e or more.", "A Bader charge is not an oxidation state: in a salt it's usually smaller, and in an alloy it also counts how the atoms share the space.", "Our own script averages the atoms' charges, and gives any maximum of the density on a bond between two like atoms of a non-metal or metalloid to those atoms.", "Electrons between the atoms, as in an electride, count as an atom's unless the density has a maximum there.", "The values leave out spin–orbit coupling.", "The remaining notes are on the crystal's structure and ground state.", "A partly filled 5f shell has several states in r²SCAN, and a calculation can end in one that is up to 0.1 eV per atom above the lowest, with another gap and another ranking of the magnetic orders. In our tests, r²SCAN's volumes for metals with moments on uranium ran from 4% too small to 7% too large.", "DFT can miss strong correlation in the 5f bands of uranium, so the real states at the Fermi level may be quite different.", "r²SCAN can give a metal moments that are too large, or that the real one lacks, and can choose the wrong order."], "caution": "The crystal's structure or ground state is in some doubt; see the notes after the results.", "values": {"mean_charges_e": {"U": 1.61, "Cu": 0.09, "As": -0.85}, "charges_of_unlike_sites_e": {"As1": -0.66, "As2": -1.04}, "mean_basin_volumes_Å3": {"U": 20.3, "Cu": 12.7, "As": 21.4}}, "structure": {"origin_choice": 2, "cell": {"a": 3.962, "c": 9.673}, "sites": [["U", "2c", 0.25, 0.25, 0.2659], ["Cu", "2a", 0.75, 0.25, 0], ["As", "2b", 0.75, 0.25, 0.5], ["As", "2c", 0.25, 0.25, 0.8413]], "relaxed_in": "r²SCAN", "starting_structure": "a calculated one from the Materials Project"}, "ground_state": {"method": "r²SCAN", "program": "our DFT code", "energy_above_hull_meV_per_atom": 28, "magnetic_order": "ferromagnetic", "kind_of_order_is_decided_in_this_method": false}, "notes_on_the_results": {"notes": ["The remaining notes are on the crystal's structure and ground state.", "The crystal lies 28 meV per atom above another structure of this formula, one from the Materials Project in space group P4/nmm, which starts out like this one and relaxes to a lower minimum.", "The ground state's moments on uranium are the spins alone, without the orbital moments that spin–orbit coupling brings. The real moments on uranium, and their order, may be quite different, and in many such metals they vanish.", "The magnetic order is undecided, since the lowest states are too close to rank with confidence.", "The magnetic order is in doubt, since the runs that ranked the orders may have filled the orbitals differently.", "Spin–orbit coupling takes the ground state's density of states at the Fermi level from 0.64 to 0.88 per eV per atom. So large a change may come from a sharp peak, and is then unreliable."]}, "run_times": {"this_property": ["Our DFT code, r²SCAN single point with Bader charges (8 atoms, 588 k-points, spin-polarised): 2.1 min on 4 vCPUs (AMD EPYC)."]}}